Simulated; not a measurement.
{"formula": "NiIr4", "space_group": "R-3m", "property": "relaxed structure and formation energy", "method": {"name": "r²SCAN", "program": "dft", "known_error": "On magnetic metals in our tests, it missed measured formation enthalpies by 0.08 eV per atom and volumes by 2% on average. Its competing phases and elements may have used one too. Put on one zero, their energies agreed within 0.13 meV per atom in nine of ten, but about one magnetic run in fifty ended in another state."}, "notes": ["A learned potential took the relaxation's first steps, and DFT finished it. No distortion of lower symmetry was looked for, except any that an order of spins or orbitals brings, so the crystal may be unstable against one.", "The values with spin–orbit coupling rest on a further run, with no atom moved and the spins started along c. All the others leave it out.", "The hull is built from a list of measured and predicted phases of these elements, in the same method. Most of those were relaxed by a learned potential and then loosely by DFT, which in a few left the potential's cell as it was.", "In our tests the cohesive energies of 22 transition metals missed by 0.4 eV per atom on average, and a compound carries its elements' errors in proportion.", "The states at the Fermi level are averaged over about 0.1 eV.", "A label such as Ir1 counts that element's sites, in the structure's order.", "The formation energy is relative to ferromagnetic fcc Ni and fcc Ir.", "r²SCAN can give a metal moments that are too large, or that the real one lacks, and can choose the wrong order."], "caution": "Some of these results are doubtful; see the notes after them.", "structure": {"cell": {"a": 2.699, "c": 32.373}, "sites": [["Ni", "3a", 0, 0, 0], ["Ir", "6c", 0, 0, 0.201], ["Ir", "6c", 0, 0, 0.3969]], "relaxed_in": "r²SCAN", "before_relaxation": {"source": "a calculated one from the Alexandria database", "space_group": "R-3m", "cell": {"a": 2.72, "c": 32.631}, "sites": [["Ni", "3a", 0, 0, 0], ["Ir", "6c", 0, 0, 0.201], ["Ir", "6c", 0, 0, 0.3969]]}}, "values": {"formation_energy_eV_per_atom": 0.019, "energy_above_hull_meV_per_atom": 28, "cohesive_energy_eV_per_atom": 6.61, "band_gap_eV": 0.0, "states_at_fermi_level_per_eV_per_atom": 1.03, "unenhanced_sommerfeld_coefficient_mJ_per_K2_per_mol_of_atoms": 2.44, "density_g_per_cm3": 20.19, "volume_Å3_per_atom": 13.61, "magnetic_order": "ferromagnetic", "kind_of_order_is_decided_in_this_method": false, "net_moment_μB_per_formula_unit": 0.85, "formation_energy_with_spin_orbit_eV_per_atom": 0.013, "band_gap_with_spin_orbit_eV": 0.0, "states_at_fermi_level_with_spin_orbit_per_eV_per_atom": 1.01, "dimensions_of_bonding": 3, "is_polar": false, "nearest_neighbours_Å": {"Ni–Ir": 2.58, "Ir–Ir": 2.7}, "neighbours": {"Ni": "6 Ir at 2.58 Å and 6 Ni at 2.70 Å [cuboctahedron]", "Ir1": "12 Ir (6 at 2.70 and 6 at 2.72 Å) [cuboctahedron]", "Ir2": "3 Ni at 2.58 Å and 9 Ir (6 at 2.70 and 3 at 2.72 Å) [cuboctahedron]"}, "lowest_mixture_of_other_formulas": [{"formula": "Ir", "share_of_atoms": 0.6}, {"formula": "NiIr", "space_group": "I4_1/amd", "share_of_atoms": 0.4, "formation_energy_eV_per_atom": -0.021, "structure_is_from": "Alexandria"}], "energy_above_that_mixture_meV_per_atom": 28}, "notes_on_the_results": {"notes": ["Another structure of this formula, one from Alexandria in space group I4/m, lies 12 meV per atom below the crystal. That structure has a formation energy of 0.008 eV per atom and 13.6 Å³ per atom, and is listed with 5 atoms in its primitive cell. On its own mesh of k-points, that structure's gap is zero in r²SCAN.", "The magnetic order is undecided, since the lowest states are too close to rank with confidence."]}, "run_times": {"relaxation_and_ground_state": ["The learned potential PET-OMat, first guess at the structure, which DFT may not use (5 atoms): 9 s on 4 vCPUs (AMD EPYC).", "r²SCAN single point, 9 runs: from 6 s (5 atoms, 675 k-points, light settings) to 22 s (5 atoms, 1,568 k-points, spin-polarised) on 4 vCPUs (AMD EPYC), summing to 2.0 min.", "r²SCAN single point, 5 runs (spin-polarised): from 12 s (10 atoms, 784 k-points) to 62 s (20 atoms, 400 k-points, light settings) on 16 vCPUs (AMD EPYC), summing to 2.5 min.", "r²SCAN relaxation, 5 runs: from 9 s (5 atoms, 1,568 k-points, 5 steps) to 43 s (20 atoms, 150 k-points, spin-polarised, 4 steps) on 16 vCPUs (AMD EPYC), summing to 91 s.", "r²SCAN relaxation (5 atoms, 675 k-points, 5 steps): 11 s on 4 vCPUs (AMD EPYC).", "r²SCAN single point (20 atoms, 256 k-points, spin-polarised, light settings): 3.3 min on 16 vCPUs (Intel Xeon).", "r²SCAN single point with band energies (5 atoms, 1,568 k-points, bands at 315 k-points, spin-polarised): 14 s on 16 vCPUs (AMD EPYC).", "r²SCAN single point with density of states (5 atoms, 289 k-points, 2,312-point k-mesh for the density of states, spin-polarised): 15 s on 4 vCPUs (AMD EPYC).", "r²SCAN+SOC single point with density of states (5 atoms, 289 k-points, 2,312-point k-mesh for the density of states): 56 s on 16 vCPUs (AMD EPYC).", "Together these used 2.4 vCPU-hours."]}}